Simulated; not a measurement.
{"formula": "NbAl", "space_group": "Cmmm", "property": "optical response and colour of a metal", "method": {"name": "r²SCAN", "program": "dft", "known_error": "In our tests on 21 metals, its reflectance near 633 nm missed the measured one by 4 percentage points in the median, but by 19 to 28 in copper, TiN and AuAl₂, and in an earlier test by 38 in VN."}, "notes": ["The spectrum is that of independent particles, without local fields or spin–orbit coupling. The free electrons' damping isn't calculated, but taken as 0.1 eV. The transitions between bands are smeared by 0.1 eV, and their lifetimes, which would smooth peaks and dips, are left out.", "A reflectance is a flat surface's at normal incidence, and the colour is that of its mirror reflection in daylight. They and ε are means over polarisations. The film is free-standing and has that mean ε, and the sunlight is AM1.5G. The sphere is far smaller than the wavelength, and a value for a range is a mean over photon energy. The dip is the lowest clear local minimum from 390 to 750 nm, and its place is only rough.", "The lowest plasmon is taken as the first energy at which ε₁ rises through zero with an ε₂ under 2, or under 5 if that zero is sharp. The strongest peak of energy loss can lie far higher. Over 8 eV ε₁ often grazes zero, so the plasmon can be many eV wide, and another zero could have counted. Its energy hasn't been tested against measurement."], "values": {"unscreened_plasma_energy_of_free_electrons_eV": 5.64, "least_unscreened_plasma_energy_over_polarisations_eV": 4.97, "polarisation_of_plasmon_and_onset": "along c", "lowest_plasmon_eV": 16.63, "interband_onset_eV": null, "reflectance_percent": {"450 nm": 45, "550 nm": 52, "633 nm": 57, "650 nm": 57}, "permittivity_at_633_nm": {"ε1": -4.3, "ε2": 18}, "dip_in_reflectance": {"wavelength_nm": 440, "reflectance_percent": 45}, "interband_ε2": {"0.5 eV": 79, "0.75 eV": 46, "1 eV": 29, "1.25 eV": 24, "1.5 eV": 20, "2 eV": 17, "3 eV": 17, "5 eV": 8.1}, "plasmonic_quality_−ε1/ε2_at_633_nm": 0.24, "colour_CIELAB": {"L*": 77, "a*": 2, "b*": 6, "C*": 7}, "sunlight_absorbed_by_an_opaque_piece_percent": 38, "daylight_through_a_10_nm_film_percent": 28, "width_of_hyperbolic_range_eV": 0.0, "absorption_of_a_small_sphere_in_water_um2_per_um3": {"400 to 700 nm": 15, "700 to 1350 nm": 5.5}, "mean_interband_ε2_from_800_to_2500_nm": 35}, "structure": {"cell": {"a": 3.738, "b": 4.216, "c": 4.234}, "sites": [["Nb", "2a", 0, 0, 0], ["Al", "2c", 0.5, 0, 0.5]], "relaxed_in": "r²SCAN", "starting_structure": "a calculated one, made by putting other elements into a structure from the Materials Project or the Crystallography Open Database and relaxing it with the learned potential PET-OMat"}, "ground_state": {"method": "r²SCAN", "program": "dft", "energy_above_hull_meV_per_atom": 49, "magnetic_order": "none"}, "notes_on_the_results": {"notes": ["The free electrons' plasma energy is 5.64 eV (5.0 along a, 5.7 along b and 6.2 along c). The plasmon is given for light polarised along c, where the crystal conducts best. That polarisation's ε₁ first rises through zero at 2.44 eV, but with an ε₂ of 15 that is too damped to count as a plasmon. The lowest zero that is sharp, or has little loss, is the plasmon at 16.63 eV.", "Up to 8 eV, the mean ε₂ of the transitions between bands has local peaks of 17 at 3.3 eV and 11 at 5.8 eV. For light polarised along c, the ε₂ of the transitions between bands is already over 1 at 0.3 eV, the lowest energy that is looked at, so no onset is given. A clear window, in which it stays under 1 just above the plasmon, is looked for only where the plasmon lies under 5 eV.", "At 633 nm, by axis, ε is −1.3 + 16i along a, −11 + 20i along b and −0.75 + 18i along c. Depending on the polarisation, it reflects 52% along a, 66% along b and 52% along c, a contrast of 14 points.", "Between 0.5 and 5 eV, a small sphere of it in water absorbs with its most prominent peak at 4.72 eV, where its cross-section for each volume is 60 μm² per μm³ and ε is −2.2 + 6.5i for the polarisation that absorbs most. The sphere's plasmon needs ε₁ near −3.5 and a small ε₂.", "From 2.05 eV to 2.62 eV, ε₁ is negative for one polarisation and positive for another, and that is the widest of several such stretches. But to count as hyperbolic it has to be larger in size than ε₂ in both, and no such range is 0.05 eV wide. Within that stretch it comes nearest at 2.41 eV, where ε is 3.7 + 15i along a, −3.1 + 13i along b and −0.09 + 15i along c."]}, "run_times": {"this_property": ["r²SCAN single point with independent-particle optics (2 atoms, 1,792 k-points, 448-point k-mesh for the optics, 25 bands, k·p interpolation between the k-points): 34 s on 4 vCPUs (AMD EPYC)."]}}